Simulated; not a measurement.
{"formula": "Na3Tl3SnCl8", "space_group": "R-3m", "property": "relaxed structure and formation energy", "method": {"name": "r²SCAN+rVV10", "program": "our DFT code"}, "notes": ["A learned potential took the relaxation's first steps, and DFT finished it. No distortion of lower symmetry was looked for, except any that an order of spins or orbitals brings, so the crystal may be unstable against one.", "The values with spin–orbit coupling rest on a further run, with no atom moved. All the others leave it out. In our tests on six compounds, our DFT code and VASP differed by 0.01 eV per atom on average in the coupling's effect on the formation energy.", "The hull is built from a list of measured and predicted phases of these elements, in the same method. Most of those were relaxed by a learned potential and then loosely by DFT, which in a few left the potential's cell as it was.", "Without spin–orbit coupling, which lowers free atoms of Tl, Pb, Bi and Po, the cohesive energy is too high.", "A label such as Cl1 counts that element's sites, in the structure's order.", "The formation energy is relative to bcc Na, hcp Tl, grey Sn and Cl₂ molecules.", "Our list of phases has no other structure of this formula, so none was compared.", "Without spin–orbit coupling, the gap in r²SCAN+rVV10 of a halide of Tl or Pb is typically about 10% too narrow.", "With spin–orbit coupling a gap in r²SCAN+rVV10 is usually too narrow, so it needn't be nearer the real one than the gap without."], "structure": {"cell": {"a": 8.167, "c": 22.001}, "sites": [["Na", "9d", 0.5, 0, 0.5], ["Tl", "9e", 0.5, 0, 0], ["Sn", "3b", 0, 0, 0.5], ["Cl", "6c", 0, 0, 0.2364], ["Cl", "18h", 0.1688, 0.8312, 0.5704]], "relaxed_in": "r²SCAN+rVV10", "before_relaxation": {"source": "a calculated one from the Alexandria database", "space_group": "R-3m", "cell": {"a": 8.428, "c": 22.223}, "sites": [["Na", "9d", 0.5, 0, 0.5], ["Tl", "9e", 0.5, 0, 0], ["Sn", "3b", 0, 0, 0.5], ["Cl", "6c", 0, 0, 0.2376], ["Cl", "18h", 0.1656, 0.8344, 0.5698]]}}, "values": {"formation_energy_eV_per_atom": -1.545, "energy_above_hull_meV_per_atom": 52, "cohesive_energy_eV_per_atom": 3.17, "band_gap_eV": 2.56, "gap_is_direct": false, "least_direct_gap_eV": 3.01, "density_g_per_cm3": 4.25, "volume_Å3_per_atom": 28.24, "magnetic_order": "none", "formation_energy_with_spin_orbit_eV_per_atom": -1.506, "band_gap_with_spin_orbit_eV": 2.42, "least_direct_gap_with_spin_orbit_eV": 2.87, "dimensions_of_bonding": 3, "is_polar": false, "nearest_neighbours_Å": {"Na–Cl": 2.81, "Sn–Cl": 2.85, "Tl–Cl": 3.18}, "neighbours": {"Na": "6 Cl at 2.81 Å [NaCl₆ octahedron, angles 87 to 93°]", "Tl": "6 Cl at 3.18 Å [TlCl₆ octahedron, angles 80 to 100°]", "Sn": "6 Cl at 2.85 Å [SnCl₆ octahedron, angles 87 to 93°]", "Cl1": "3 Na at 2.81 Å and 3 Tl at 3.18 Å", "Cl2": "2 Na at 2.81 Å, 1 Sn at 2.85 Å and 2 Tl at 3.18 Å"}, "lowest_mixture_of_other_formulas": [{"formula": "Tl3SnCl5", "space_group": "P4_1", "share_of_atoms": 0.6, "formation_energy_eV_per_atom": -1.229, "structure_is_by_analogy": true}, {"formula": "NaCl", "space_group": "Fm-3m", "share_of_atoms": 0.4, "formation_energy_eV_per_atom": -2.147, "structure_is_from": "the Materials Project"}], "energy_above_that_mixture_meV_per_atom": 52}, "notes_on_the_results": {"notes": ["Through its 6 Cl, Na shares edges with 4 Na, 4 Tl and 2 Sn, and corners with 6 Tl. Through its 6 Cl, Tl shares edges with 4 Na, 4 Tl and 2 Sn, and corners with 6 Na. Through its 6 Cl, Sn shares edges with 6 Na and 6 Tl.", "No moments survive from a start with parallel spins.", "The band gap is indirect, from a point near k = (0.35, 0.35, 0) to Γ. The least direct gap lies at Γ. Here k is in the reciprocal axes of the conventional cell."], "on_the_method": {"known_error": "On compounds with a large volume per atom in our tests, it missed measured formation enthalpies by 0.06 eV per atom and volumes by 1.7% on average. Its competing phases and elements may have used any of our builds. Put on one zero, their energies agreed within 0.13 meV per atom in nine of ten, but about one magnetic run in fifty ended in another state."}}, "run_times": {"relaxation_and_ground_state": ["The learned potential PET-MAD, first guess at the structure, which DFT may not use (15 atoms): 11 s on 4 vCPUs (AMD EPYC).", "Our DFT code, r²SCAN+rVV10 single point, 2 runs (15 atoms): 8 s (25 k-points, spin-polarised) and 10 s (16 k-points) on 4 vCPUs.", "Our DFT code, r²SCAN+rVV10 relaxation, 2 runs (15 atoms): 4 s (98 k-points, 2 steps) and 5 s (25 k-points, 5 steps) on 16 vCPUs.", "Our DFT code, r²SCAN+rVV10 single point with band energies (15 atoms, 25 k-points, bands at 36 k-points): 4 s on 16 vCPUs (AMD EPYC).", "Our DFT code, r²SCAN+rVV10 single point with band energies, 2 runs (15 atoms, 25 k-points): 7 s (bands at 15 k-points) and 15 s (bands at 11 k-points) on 4 vCPUs.", "Our DFT code, r²SCAN+rVV10+SOC single point with band energies, 2 runs (15 atoms, 16 k-points): 12 s (bands at 10 k-points) and 14 s (with a search for the band edges over many further k-points) on 16 vCPUs (Intel Xeon).", "Together these used 14 vCPU-minutes."]}}